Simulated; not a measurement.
{"formula": "ZnScInSe3", "space_group": "Cmcm", "property": "infrared spectrum", "method": {"name": "r²SCAN+rVV10, from the harmonic vibrations at Γ and the Born charges, with the response to a field in r²SCAN", "program": "dft", "known_error": "In our tests of r²SCAN on 200 measured infrared and Raman lines of 41 crystals, half of the frequencies were within 1.6% and nine in ten within 7%, soft ones worst, but no intensity was compared with a measurement."}, "notes": ["By symmetry, the optical modes are 5Ag + 4B1g + B2g + 5B3g, seen in Raman spectra alone; 6B1u + 6B2u + 4B3u, seen in infrared spectra alone; and 2Au, seen in neither.", "Only a few kinds of bond are examined in naming a mode's motion, so it may also stretch others.", "The lines are at their harmonic, transverse frequencies. Stability away from Γ wasn't calculated. Intensities are areas, averaged over directions and for a mole of the formula as it's written. A relative one has the largest as 100, and is null where symmetry forbids the line. Brackets give the direction of the field that is absorbed. Only the main shares of the kinetic energy are given.", "The remaining notes are on the crystal's structure and ground state.", "The gap in r²SCAN+rVV10 is typically 20 to 30% too narrow, by our tests."], "caution": "Some of these results are doubtful; see the notes after them.", "structure": {"cell": {"a": 3.919, "b": 14.25, "c": 10.356}, "sites": [["Zn", "4c", 0, 0.4607, 0.25], ["Sc", "4a", 0, 0, 0], ["In", "4c", 0, 0.7494, 0.25], ["Se", "4c", 0, 0.0669, 0.25], ["Se", "8f", 0, 0.3718, 0.0517]], "relaxed_in": "r²SCAN+rVV10", "starting_structure": "a calculated one from the Open Quantum Materials Database"}, "values": {"infrared_active_lines": 16, "strongest_line_cm-1": 169, "its_intensity_km_per_mol": 730, "total_intensity_km_per_mol": 2242, "highest_polar_longitudinal_frequency_cm-1": 285, "lines": [{"frequency_cm-1": 17, "symmetry": "B1u (∥ c)", "relative_intensity": 7, "raman_active": false, "kinetic_energy": "In 73%, Se 17%"}, {"frequency_cm-1": 26, "symmetry": "B1g", "relative_intensity": null, "raman_active": true, "kinetic_energy": "In 97%"}, {"frequency_cm-1": 31, "symmetry": "B3u (∥ a)", "relative_intensity": 12, "raman_active": false, "kinetic_energy": "In 73%, Se 21%"}, {"frequency_cm-1": 43, "symmetry": "B3g", "relative_intensity": null, "raman_active": true, "kinetic_energy": "In 99%"}, {"frequency_cm-1": 44, "symmetry": "Ag", "relative_intensity": null, "raman_active": true, "kinetic_energy": "In 65%, Zn 18%, Se 17%"}, {"frequency_cm-1": 60, "symmetry": "B1u (∥ c)", "relative_intensity": 6, "raman_active": false, "kinetic_energy": "Se 82%, Sc 16%"}, {"frequency_cm-1": 66, "symmetry": "B2u (∥ b)", "relative_intensity": 24, "raman_active": false, "kinetic_energy": "In 68%, Se 29%"}, {"frequency_cm-1": 67, "symmetry": "Au", "relative_intensity": null, "raman_active": false, "kinetic_energy": "Se 82%, Sc 18%"}, {"frequency_cm-1": 77, "symmetry": "B1g", "relative_intensity": null, "raman_active": true, "kinetic_energy": "Zn 50%, Se 48%"}, {"frequency_cm-1": 78, "symmetry": "Ag", "relative_intensity": null, "raman_active": true, "kinetic_energy": "Se 42%, In 35%, Zn 24%"}, {"frequency_cm-1": 88, "symmetry": "B3g", "relative_intensity": null, "raman_active": true, "kinetic_energy": "Se 63%, Zn 37%"}, {"frequency_cm-1": 90, "symmetry": "B3u (∥ a)", "relative_intensity": 2, "raman_active": false, "kinetic_energy": "Se 55%, Zn 39%"}, {"frequency_cm-1": 91, "symmetry": "B2u (∥ b)", "relative_intensity": 0, "raman_active": false, "kinetic_energy": "Se 58%, Zn 29%"}, {"frequency_cm-1": 116, "symmetry": "B1g", "relative_intensity": null, "raman_active": true, "kinetic_energy": "Se 97%"}, {"frequency_cm-1": 116, "symmetry": "B2g", "relative_intensity": null, "raman_active": true, "kinetic_energy": "Se 100%"}, {"frequency_cm-1": 124, "symmetry": "B1u (∥ c)", "relative_intensity": 0, "raman_active": false, "kinetic_energy": "Se 60%, Zn 21%, Sc 19%"}, {"frequency_cm-1": 132, "symmetry": "B3g", "relative_intensity": null, "raman_active": true, "kinetic_energy": "Se 96%"}, {"frequency_cm-1": 152, "symmetry": "Ag", "relative_intensity": null, "raman_active": true, "kinetic_energy": "Se 100%"}, {"frequency_cm-1": 164, "symmetry": "B2u (∥ b)", "relative_intensity": 0, "raman_active": false, "kinetic_energy": "Se 42%, Sc 31%, Zn 27%", "motion": "stretches Zn–Se"}, {"frequency_cm-1": 169, "symmetry": "B3u (∥ a)", "relative_intensity": 100, "raman_active": false, "kinetic_energy": "Sc 82%, Se 18%"}, {"frequency_cm-1": 170, "symmetry": "Au", "relative_intensity": null, "raman_active": false, "kinetic_energy": "Sc 82%, Se 18%"}, {"frequency_cm-1": 173, "symmetry": "B1u (∥ c)", "relative_intensity": 99, "raman_active": false, "kinetic_energy": "Sc 62%, Se 31%"}, {"frequency_cm-1": 176, "symmetry": "B2u (∥ b)", "relative_intensity": 1, "raman_active": false, "kinetic_energy": "Se 80%, Sc 16%"}, {"frequency_cm-1": 177, "symmetry": "B3g", "relative_intensity": null, "raman_active": true, "kinetic_energy": "Se 99%"}, {"frequency_cm-1": 180, "symmetry": "Ag", "relative_intensity": null, "raman_active": true, "kinetic_energy": "Se 91%"}, {"frequency_cm-1": 185, "symmetry": "B1g", "relative_intensity": null, "raman_active": true, "kinetic_energy": "Se 54%, Zn 46%", "motion": "stretches Zn–Se"}, {"frequency_cm-1": 186, "symmetry": "B3u (∥ a)", "relative_intensity": 10, "raman_active": false, "kinetic_energy": "Se 55%, Zn 45%", "motion": "stretches Zn–Se"}, {"frequency_cm-1": 204, "symmetry": "B1u (∥ c)", "relative_intensity": 4, "raman_active": false, "kinetic_energy": "Sc 43%, Se 32%, Zn 25%", "motion": "stretches Zn–Se"}, {"frequency_cm-1": 208, "symmetry": "Ag", "relative_intensity": null, "raman_active": true, "kinetic_energy": "Se 50%, Zn 49%", "motion": "stretches Zn–Se"}, {"frequency_cm-1": 236, "symmetry": "B3g", "relative_intensity": null, "raman_active": true, "kinetic_energy": "Zn 58%, Se 41%", "motion": "stretches Zn–Se"}, {"frequency_cm-1": 250, "symmetry": "B2u (∥ b)", "relative_intensity": 0, "raman_active": false, "kinetic_energy": "Sc 77%, Se 16%"}, {"frequency_cm-1": 262, "symmetry": "B2u (∥ b)", "relative_intensity": 41, "raman_active": false, "kinetic_energy": "Sc 57%, Se 24%, Zn 17%"}, {"frequency_cm-1": 265, "symmetry": "B1u (∥ c)", "relative_intensity": 0, "raman_active": false, "kinetic_energy": "Sc 47%, Zn 28%, Se 26%", "motion": "stretches Zn–Se"}]}, "ground_state": {"method": "r²SCAN+rVV10", "program": "dft", "energy_above_hull_meV_per_atom": 64, "magnetic_order": "none"}, "notes_on_the_results": {"notes": ["The second strongest line, at 173 cm⁻¹, is 99% as strong as the strongest, so a small error could make them change places.", "The Born charges, as means over directions and each element's atoms, are 1.74 for Zn, 3.89 for Sc, 2.60 for In and −2.75 for Se. A line's dipole needn't follow from the mean Born charges, since their principal values run from 2.59 to 4.61 for Sc and from −3.42 to −2.03 for Se.", "The polar mode at 17 cm⁻¹ is so soft that a small error in the forces would move it far.", "The lowest vibration at Γ, at 17 cm⁻¹, is too near zero to tell whether the crystal would distort."]}, "run_times": {"this_property": ["r²SCAN+rVV10 finite-difference Γ-point phonons with their ground state, 2 runs (12 atoms): 61 s (96 k-points) and 8.4 min (320 k-points) on 16 vCPUs.", "r²SCAN DFPT permittivity and Born charges with their ground state (12 atoms, 96 k-points, further k-points of its own for the field's response): 97 s on 16 vCPUs (Intel Xeon).", "Together these used 2.9 vCPU-hours."]}}